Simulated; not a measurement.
{"formula": "BaCuPuTe3", "space_group": "Cmcm", "property": "effective masses", "method": {"name": "r²SCAN+rVV10 without spin–orbit coupling or phonons, as the bare bands' conductivity masses, averaged over each edge's carriers at 300 K", "program": "The DFT code and BoltzTraP2 26.3.1", "known_error": "We have no test on magnets or on bands as narrow as its electrons', whose masses depend strongly on the functional, and whose real carriers often hop as small polarons."}, "notes": ["A carrier's mass is the harmonic mean over directions.", "The distance to the next band is the least at one k-point, among the states within 0.1 eV of the edge.", "The moments are held in their order, which a real crystal may have lost at 300 K. Another order, even of nearly the same energy, can halve or double a heavy mass.", "Values are capped at 50 mₑ. A heavier mass is only rough, and the interpolation's noise can make it far too light.", "In reality an actinide's 5f bands are much changed by spin–orbit coupling and by correlation, which are left out, so the figures for any edge that is made of them are only a rough guide.", "The remaining notes are on the crystal's structure and ground state.", "A partly filled 5f shell has several states in r²SCAN, and a calculation can end in one that is up to 0.1 eV per atom above the lowest, with another gap and another ranking of the magnetic orders.", "Spin–orbit coupling, which is left out, splits the 5f bands of plutonium, and may change the band gap markedly.", "r²SCAN+rVV10 can choose the wrong magnetic order, or give one to a crystal that really has none."], "caution": "Some of these results are doubtful; see the notes after them.", "values": {"electron_mass_mₑ": 5.6, "electron_masses_by_direction_mₑ": {"along c": 2.3, "along a": 9.3, "along b": "over 50"}, "electron_density_of_states_mass_mₑ": 6.7, "effective_density_of_conduction_states_at_300_K_per_cm3": 4.4e+20, "distance_to_the_next_conduction_band_of_its_spin_eV": 0.0, "hole_mass_mₑ": 0.77, "hole_masses_by_direction_mₑ": {"along c": 0.34, "along a": 1.0, "along b": "over 50"}, "hole_density_of_states_mass_mₑ": 1.4, "effective_density_of_valence_states_at_300_K_per_cm3": 4e+19, "distance_to_the_next_valence_band_of_its_spin_eV": 0.34}, "structure": {"cell": {"a": 4.452, "b": 14.832, "c": 11.542}, "sites": [["Ba", "4c", 0, 0.2517, 0.25], ["Cu", "4c", 0, 0.534, 0.25], ["Pu", "4a", 0, 0, 0], ["Te", "4c", 0, 0.9303, 0.25], ["Te", "8f", 0, 0.3611, 0.5658]], "relaxed_in": "r²SCAN+rVV10", "starting_structure": "a calculated one from the Alexandria database"}, "ground_state": {"method": "r²SCAN+rVV10", "program": "dft", "energy_above_hull_meV_per_atom": 0, "magnetic_order": "antiferromagnetic"}, "notes_on_the_results": {"notes": ["Electrons: 2.32 mₑ along c, 9.33 along a and over 1000 along b, with a harmonic mean of 5.56. Their density-of-states mass, with all bands and valleys, is 6.73 mₑ. At the edge's own wavevector, the next band of its spin lies 0.11 eV higher. Among the states within 0.1 eV of the edge, that vertical distance falls to zero.", "Holes: 0.34 mₑ along c, 1.02 along a and 140 along b, with a harmonic mean of 0.77. Their density-of-states mass, with all bands and valleys, is 1.36 mₑ. At the edge's own wavevector, the next band of its spin lies 0.46 eV lower. Among the states within 0.1 eV of the edge, that vertical distance falls to about 0.34 eV.", "HSE06 puts a band edge in another valley, so the masses may differ from these.", "The gap of these bands, 0.30 eV, is well under HSE06's, 0.98, so their edges may be other states than the real ones, or have other shapes.", "The magnetic cell is twice as large as the crystal's primitive cell. That folds the bands, so the next band can be the same one, brought from another wavevector.", "The remaining notes are on the crystal's structure and ground state.", "The ground state's moments on plutonium are the spins alone, without the orbital moments that spin–orbit coupling brings. The real moments on plutonium, and their order, may be quite different, or they may vanish.", "In r²SCAN+rVV10, a gap as narrow as this crystal's is often half the real one, or less."]}, "run_times": {"this_property": ["r²SCAN+rVV10 single point with band energies, 9 runs (24 atoms, 60 k-points, spin-polarised): from 6.1 min (bands at 24 k-points) to 28 min (bands at 251 k-points) on 16 vCPUs (Intel Xeon), summing to 2.2 h.", "BoltzTraP2, band interpolation and Boltzmann transport (24 atoms, 18 bands, 624 irreducible k-points): 16 s on 4 vCPUs (AMD EPYC).", "Together these used 34 vCPU-hours."]}}